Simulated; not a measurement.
{"formula": "ScAu3", "space_group": "I4/mmm", "property": "orbital make-up of the electronic states", "method": {"name": "r²SCAN, with Löwdin's projections of the states", "program": "our DFT code", "known_error": "In our tests on 61 crystals, our DFT code and VASP agreed within 0.05 eV on a centre and 1 point on a share nine times in ten, but another choice of orbitals often changes a share by 10 to 60% of itself, and typically moves a centre by 0.1 eV, or by 0.3 for an early metal's d and 0.7 for a metal's p."}, "notes": ["Our DFT code projects the states on free atoms' orbitals, made orthogonal by Löwdin's method, and our own script averages over energy, so counts and shares are approximate.", "A shell's centre is the mean energy of the middle 80% of its filled states, over all its element's atoms, and its marks are the means around their 10% and 90% points. Its count includes its share of the bonds, so a formally empty shell has one too.", "Energies are from the Fermi level, and states are counted down to −12 eV, or −17 for Sc 3d. A shell may have gaps between its marks, so its centre is a mean and needn't be a level. Weight in a distant band can pull a mark far out, and the centre too.", "Densities of states are of both spins, and are converged to about 5%, except beside narrow peaks and in dips. Those at the Fermi level are averaged over about 0.1 eV, so beside a steep edge they take in its tail.", "The d shell of Sc is wide enough to take in part of the neighbours' states, so its weight in the filled states and at the Fermi level can be too high.", "These states are calculated without spin–orbit coupling, which would split Au 5d."], "caution": "Some of these results are doubtful; see the notes after them.", "values": {"filled_shells": {"Sc 3d": {"electrons_per_atom": 1.9, "centre_eV": -2.87, "lower_mark_eV": -6.5, "upper_mark_eV": -0.3}, "Au 5d": {"electrons_per_atom": 9.7, "centre_eV": -4.84, "lower_mark_eV": -6.4, "upper_mark_eV": -3.1}}, "states_at_the_fermi_level_per_eV_per_atom": 0.4, "mean_states_per_eV_per_atom_in_ranges_from_the_fermi_level": {"−1.5 to 0 eV": 0.37, "−0.3 to 0 eV": 0.43, "0 to 0.3 eV": 0.4, "0 to 1.5 eV": 0.49}, "shares_at_the_fermi_level_percent": {"Sc 3d": 46, "Au 5d": 14, "the rest": 40}, "states_at_the_fermi_level_per_eV_per_atom_of_its_element": {"Sc 3d": 0.74, "Au 5d": 0.076}}, "structure": {"cell": {"a": 4.227, "c": 8.042}, "sites": [["Sc", "2a", 0, 0, 0], ["Au", "2b", 0, 0, 0.5], ["Au", "4d", 0, 0.5, 0.25]], "relaxed_in": "r²SCAN", "starting_structure": "a calculated one from the Alexandria database"}, "ground_state": {"method": "r²SCAN", "program": "our DFT code", "energy_above_hull_meV_per_atom": 50, "magnetic_order": "none"}, "notes_on_the_results": {"notes": ["Within 1.5 eV of the Fermi level the density of states, per eV and atom and averaged over about 0.1 eV, is highest (0.73) at the upper end of that range. Within 1.5 eV of the Fermi level it is lowest (0.23) at the lower end of that range.", "The rest of the states lies in shells that aren't named, such as most elements' outer s, or in no orbital, as between the atoms. At the Fermi level it is so large that the named shells are a poor description. Most metals' empty p shells aren't projected on, so their neighbours' counts and shares take in part of that weight.", "The remaining notes are on the crystal's structure and ground state.", "Another structure of this formula, one built by analogy with a form of LuAu₃, in space group Pmmn, lies 40 meV per atom below the crystal."]}, "run_times": {"this_property": ["Our DFT code, r²SCAN single point with density of states (4 atoms, 10×10×10 k-mesh, 18×18×18 k-mesh for the density of states): 34 s on 4 vCPUs (Intel Xeon)."]}}